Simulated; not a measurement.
{"formula": "Ag3OsBr9", "space_group": "Cc", "property": "relaxed structure and formation energy", "method": {"name": "r²SCAN+rVV10", "program": "dft"}, "notes": ["The values with spin–orbit coupling rest on a further run, with no atom moved and the spins started along c. All the others leave it out.", "The hull is built from a list of measured and predicted phases of these elements, in the same method. Most of those were relaxed by a learned potential and then loosely by DFT, which in a few left the potential's cell as it was.", "In our tests the cohesive energies of 22 transition metals missed by 0.4 eV per atom on average, and a compound carries its elements' errors in proportion.", "A label such as Ag1 counts that element's sites, in the structure's order.", "The formation energy is relative to fcc Ag, hcp Os and solid Br₂.", "Our list of phases has no other structure of this formula, so none was compared.", "Without a U, r²SCAN+rVV10 can turn an insulating oxide or halide with moments into a metal.", "The magnetic orders were compared without spin–orbit coupling, which is strong on Os, and can change which is lowest.", "r²SCAN+rVV10 can give a metal moments that are too large, or that the real one lacks, and can choose the wrong order."], "caution": "Some of these results are doubtful; see the notes after them.", "values": {"formation_energy_eV_per_atom": -0.268, "energy_above_hull_meV_per_atom": 44, "cohesive_energy_eV_per_atom": 2.69, "band_gap_eV": 0.0, "states_at_fermi_level_per_eV_per_atom": 0.38, "unenhanced_sommerfeld_coefficient_mJ_per_K2_per_mol_of_atoms": 0.89, "density_g_per_cm3": 5.54, "volume_Å3_per_atom": 28.44, "magnetic_order": "antiferromagnetic", "kind_of_order_is_decided_in_this_method": true, "net_moment_μB_per_formula_unit": 0.0, "formation_energy_with_spin_orbit_eV_per_atom": -0.269, "band_gap_with_spin_orbit_eV": 0.0, "states_at_fermi_level_with_spin_orbit_per_eV_per_atom": 0.41, "dimensions_of_bonding": 3, "is_polar": true, "nearest_neighbours_Å": {"Os–Br": 2.41, "Ag–Br": 2.54}, "neighbours": {"Ag1": "6 Br at 2.54 to 3.32 Å", "Ag2": "7 Br (6 at 2.60 to 3.11 and 1 at 3.52 Å) [1 more Br at 4.03 Å]", "Ag3": "6 Br at 2.56 to 3.29 Å [2 more Br at 3.85 to 3.90 Å]", "Os": "6 Br at 2.41 to 2.51 Å [OsBr₆ octahedron]", "Br1 and Br8": "2 Ag at 2.54 to 2.60 Å (96 to 114° apart)", "Br2, Br3 and Br9": "1 Os at 2.45 to 2.48 Å and 2 Ag at 2.79 to 3.11 Å", "Br4": "3 Ag (1 at 2.55, 1 at 2.63 and 1 at 2.94 Å, the nearest two 105° apart)", "Br5": "1 Os at 2.51 Å and 2 Ag at 2.76 and 3.32 Å", "Br6": "1 Os at 2.48 Å and 3 Ag (1 at 3.13, 1 at 3.29 and 1 at 3.52 Å)", "Br7": "1 Os at 2.41 Å and 1 Ag at 3.09 Å (Os–Br–Ag 101°)"}, "shortest_distances_of_other_pairs_Å": {"Ag–Ag": 3.82}, "lowest_mixture_of_other_formulas": [{"formula": "Ag3Br4", "space_group": "C2/m", "share_of_atoms": 0.538, "formation_energy_eV_per_atom": -0.397, "structure_is_by_analogy": true}, {"formula": "OsBr5", "space_group": "P-1", "share_of_atoms": 0.462, "formation_energy_eV_per_atom": -0.213, "structure_is_from": "OQMD"}], "energy_above_that_mixture_meV_per_atom": 44}, "structure": {"cell": {"a": 13.417, "b": 9.928, "c": 11.348, "beta": 101.93}, "sites": [["Ag", "4a", 0, -0.0158, 0], ["Ag", "4a", 0.0657, 0.3485, 0.1727], ["Ag", "4a", 0.1959, 0.3521, 0.8539], ["Os", "4a", 0.262, 0.2608, 0.5103], ["Br", "4a", 0.0152, 0.4213, 0.7515], ["Br", "4a", 0.1193, 0.1554, 0.3667], ["Br", "4a", 0.1547, 0.4579, 0.5206], ["Br", "4a", 0.1309, 0.1741, 1.0314], ["Br", "4a", 0.1989, 0.1557, 0.6825], ["Br", "4a", 0.3185, 0.364, 0.336], ["Br", "4a", 0.3676, 0.0673, 0.4969], ["Br", "4a", 0.3743, 0.2898, -0.0267], ["Br", "4a", 0.3989, 0.3731, 0.6532]], "relaxed_in": "r²SCAN+rVV10", "before_relaxation": {"source": "a calculated one from the Alexandria database", "space_group": "Cc", "cell": {"a": 13.132, "b": 10.636, "c": 13.604, "beta": 106.61}, "sites": [["Ag", "4a", 0, 0.058, 0], ["Ag", "4a", 0.0568, 0.403, 0.1065], ["Ag", "4a", 0.201, 0.442, 0.8897], ["Os", "4a", 0.2382, 0.1863, 0.4825], ["Br", "4a", 0.0281, 0.4527, 0.7448], ["Br", "4a", 0.0878, 0.0845, 0.3541], ["Br", "4a", 0.1164, 0.3566, 0.5007], ["Br", "4a", 0.1178, 0.2486, 0.9879], ["Br", "4a", 0.1933, 0.066, 0.6205], ["Br", "4a", 0.2874, 0.3142, 0.3473], ["Br", "4a", 0.356, 0.0161, 0.4591], ["Br", "4a", 0.3799, 0.371, 0.0081], ["Br", "4a", 0.3884, 0.2891, 0.6138]]}}, "notes_on_the_results": {"notes": ["DFT reaches this structure both by itself and after a learned potential has taken the relaxation's first steps. No distortion of lower symmetry was looked for, except any that an order of spins or orbitals brings, so the crystal may be unstable against one.", "The states at the Fermi level are averaged over about 0.1 eV. Its bands overlap so little that this average may be what gives it most of them, so they and the Sommerfeld coefficient are only rough.", "The crystal's relaxation moved far from the starting structure.", "Through its 6 Br, Ag1 shares edges with 2 Ag and 2 Os, and corners with 4 Ag (Ag–Br–Ag 127 to 152°). Through its 7 Br, Ag2 shares edges with 3 Ag and 2 Os, and corners with 2 Ag and 1 Os. Through its 6 Br, Ag3 shares edges with 3 Ag and 1 Os, and corners with 2 Ag (Ag–Br–Ag 127 to 130°) and 1 Os. Through its 6 Br, Os shares edges with 5 Ag, and corners with 2 Ag.", "Any gap is under 0.05 eV, as the valence and conduction bands touch or nearly do. They are at most 0.04 eV apart."], "on_the_method": {"known_error": "On compounds with a large volume per atom in our tests, it missed measured formation enthalpies by 0.06 eV per atom and volumes by 1.7% on average. Its competing phases and elements may have used any of our builds. Put on one zero, their energies agreed within 0.13 meV per atom in nine of ten, but about one magnetic run in fifty ended in another state."}}, "run_times": {"relaxation_and_ground_state": ["The learned potential PET-MAD, first guess at the structure, which DFT may not use (26 atoms): 9 s on 4 vCPUs (AMD EPYC).", "r²SCAN+rVV10 single point, 33 runs: from 11 s (26 atoms, 30 k-points, spin-polarised, light settings) to 5.2 min (52 atoms, 72 k-points, spin-polarised) on 16 vCPUs, summing to 31 min.", "r²SCAN+rVV10 relaxation, 3 runs (26 atoms, spin-polarised): from 34 s (24 k-points, 2 steps) to 2.9 min (60 k-points, 6 steps) on 16 vCPUs (Intel Xeon), summing to 4.7 min.", "r²SCAN+rVV10 single point with band energies (52 atoms, 72 k-points, bands at 114 k-points, spin-polarised): 5.5 min on 16 vCPUs (AMD EPYC).", "r²SCAN+rVV10 single point with density of states (52 atoms, 18 k-points, 144-point k-mesh for the density of states, spin-polarised): 27 min on 16 vCPUs (Intel Xeon).", "r²SCAN+rVV10+SOC single point with density of states (52 atoms, 18 k-points, 144-point k-mesh for the density of states): 79 min on 16 vCPUs (AMD EPYC).", "Together these used 39 vCPU-hours."]}}